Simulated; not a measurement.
{"formula": "MnB2", "space_group": "P6/mmm", "property": "the formation energy and the cohesive energy", "method": {"name": "the RPA on formation and cohesion, starting from the crystal as relaxed in r²SCAN", "program": "VASP 6.6.1", "as_run": ["VASP calculated the energy by the RPA, with exact exchange, on r²SCAN's orbitals, for the structure that r²SCAN relaxed, and moved no atom."], "by_quantity": ["formation energy: RPA; from α-Mn", "cohesive energy: RPA"], "in_general": "Exact exchange plus correlation in the random-phase approximation (RPA), on r²SCAN's orbitals, for the relaxed crystal, its elements and most free atoms, without vibrations. It takes metals and magnets. In our tests it missed 41 measured formation enthalpies by 0.05 eV per atom on average, and r²SCAN by 0.07. Twelve light insulators' cohesive energies were 0.1 to 0.4 eV per atom below the measurements in Goldzak et al. (2022). VASP gives the exchange and correlation energies. In a second check, our DFT code repeats them for the crystal and most elements, but no free atom. Our own scripts combine and extrapolate runs with several cutoffs, k-meshes, boxes and frozen cores.", "caveats": ["In our two tests on magnetic alloys the RPA was no surer than r²SCAN: both came within 0.02 eV per atom of CoPt's measured formation enthalpy, and bound FePt about 0.1 too strongly.", "The error is judged from the changes with the k-mesh and from tests against a second program. The cohesive energy's error also has an allowance for the free atoms, which is largest, and partly a guess, for an open d shell. Both errors leave out the RPA's own error.", "The RPA's orbitals, r²SCAN's and not PBEsol's, were chosen here partly because they matched measured energies and volumes slightly better, in tests that may have included this crystal."]}, "notes": ["VASP calculated the energy by the RPA, with exact exchange, on r²SCAN's orbitals, for the structure that r²SCAN relaxed, and moved no atom.", "In our two tests on magnetic alloys the RPA was no surer than r²SCAN: both came within 0.02 eV per atom of CoPt's measured formation enthalpy, and bound FePt about 0.1 too strongly.", "Each code has its own such shift, which cancels in a formation energy as far as the atoms keep their elements' moments.", "The error is judged from the changes with the k-mesh and from tests against a second program. The cohesive energy's error also has an allowance for the free atoms, which is largest, and partly a guess, for an open d shell. Both errors leave out the RPA's own error. The calculations went as far as 75 k-points for MnB₂."], "values": {"formation_energy_by_the_RPA_in_eV_per_atom": "-0.31 (from α-Mn)", "cohesive_energy_by_the_RPA_in_eV_per_atom": 4.85}, "structure": {"cell": {"a": 3.005, "c": 3.021}, "sites": [["Mn", "1a", 0, 0, 0], ["B", "2d", "1/3", "2/3", 0.5]], "relaxed_in": "r²SCAN", "starting_structure": "a measured one from the Crystallography Open Database"}, "notes_on_the_results": {"notes": ["Formation energy by the RPA: −0.31 ± 0.04 eV per atom, from α-Mn (space group I-43m) and α-rhombohedral B (space group R-3m), whose energies were found beforehand. That form of Mn is over our size limit for this set-up of the RPA, so its energy is taken as that of antiferromagnetic γ-Mn (space group I4/mmm), less the 64 meV per atom by which PBE puts that above it. r²SCAN makes the moments of metallic Mn too large, so the magnetic part of its energy is the RPA's on PBEsol's orbitals, which in VASP lowers the metal's energy by 0.03 eV for each Mn atom. Solid B is as r²SCAN+rVV10 relaxed it, and Mn as PBE did.", "r²SCAN itself gives a formation energy of −0.336 eV per atom, from antiferromagnetic δ-Mn (space group Im-3m, lower in r²SCAN than its usual form).", "Cohesive energy by the RPA: 4.85 ± 0.06 eV per atom, from free atoms, without zero-point motion. For comparison, it gives 2.46 for α-Mn and 5.59 for α-rhombohedral B, in eV per atom.", "r²SCAN itself gives a cohesive energy of 5.54 eV per atom.", "MnB₂ was run with spin, in the magnetic order that it was relaxed in, and r²SCAN's orbitals give it up to 3.0 μB on an atom.", "The energy of MnB₂ is lowered by an estimated 0.01 eV per atom, in step with its pure elements' when their magnetism is taken from PBEsol's orbitals, which give truer moments."], "on_the_method": {"uncertainty_of_the_calculation": {"formation energy": "0.04 eV per atom", "cohesive energy": "0.06 eV per atom"}}}, "run_times": {"this_calculation": ["Choice of k-meshes: 1 s on 4 vCPUs (AMD EPYC).", "VASP, r²SCAN ground state, 2 runs (6 atoms, spin-polarised): 19 s (18 k-points) and 5.7 min (6,912 k-points) on 16 vCPUs.", "VASP, RPA@r²SCAN total energy with its ground state (6 atoms, 18 k-points, 460 eV cutoff, all bands, 307 eV response cutoff, spin-polarised): 8.2 min on 16 vCPUs (AMD EPYC).", "VASP, RPA@r²SCAN total energy at reduced cutoffs with its ground state, 3 runs (6 atoms, 380 eV cutoff, bands to 220 eV, 150 eV response cutoff, spin-polarised): from 75 s (18 k-points) to 5.9 min (75 k-points) on 16 vCPUs, summing to 8.8 min.", "Together these used 6.1 vCPU-hours."]}}